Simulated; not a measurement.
{"formula": "Sr2VWO6", "space_group": "Fm-3m", "property": "band gap", "method": {"name": "HSE06, without phonons or spin–orbit coupling, but for the values that name the coupling", "program": "dft", "known_error": "In our tests on seven magnetic oxides of Ti or V, HSE06's gap was 0.9 to 2.2 eV wider than the measured one."}, "notes": ["Whether the gap is direct is judged in the zone of the magnetic cell, which is twice as large as the crystal's primitive cell and folds its bands.", "HSE06 can hold up moments and open a false gap in a compound that is really a metal, as many with one d electron or a mixed valence are.", "That is with the moments along c, and is only an estimate, since a magnet's band edges may be other states in the two methods.", "The remaining notes are on the crystal's structure and ground state.", "r²SCAN+U can choose the wrong magnetic order, or give one to a crystal that really has none."], "caution": "The crystal's structure or ground state is in some doubt; see the notes after the results.", "values": {"band_gap_eV": 0.87, "gap_type": "indirect", "least_direct_gap_eV": 1.19, "band_gap_with_spin_orbit_eV": 0.85, "sizes_of_the_largest_moments_within_atomic_spheres_μB": {"V": 1.91}}, "structure": {"cell": {"a": 7.925}, "sites": [["Sr", "8c", 0.25, 0.25, 0.25], ["V", "4a", 0, 0, 0], ["W", "4b", 0.5, 0.5, 0.5], ["O", "24e", 0.2569, 0, 0]], "relaxed_in": "r²SCAN+U (U = 1 eV on V and 3 eV on W)", "starting_structure": "a calculated one from the Materials Project"}, "ground_state": {"method": "r²SCAN+U", "program": "dft", "energy_above_hull_meV_per_atom": 0, "band_gap_eV": 0.49, "band_gap_with_spin_orbit_eV": 0.47, "magnetic_order": "antiferromagnetic"}, "notes_on_the_results": {"notes": ["The gap with spin–orbit coupling is HSE06's, less the 0.02 eV that the coupling takes from the gap in r²SCAN+U on this structure.", "The remaining notes are on the crystal's structure and ground state.", "The lowest calculated mixture of competing phases rests on the fitted energy of W, with which that metal's compounds are usually off by 0.1 eV for each of its atoms, and seldom by over 0.3. Alloys and other metal-rich compounds of W are left out in r²SCAN+U, and one of them might lower the mixture."]}, "run_times": {"this_property": ["HSE06 single point, 2 runs (20 atoms, 32 k-points, spin-polarised): 30 to 31 s each on 16 vCPUs (Intel Xeon).", "PBEsol+U single point (20 atoms, 18 k-points, spin-polarised): 10 s on 4 vCPUs (Intel Xeon).", "Together these used 17 vCPU-minutes."]}}